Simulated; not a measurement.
{"formula": "SrRhPdSnSb", "space_group": "P4/nmm", "property": "band gap", "method": {"name": "HSE06, without phonons or spin–orbit coupling", "program": "dft", "known_error": "In our tests HSE06 closed several narrow gaps, of up to 0.3 eV, and an optical one of 0.75 eV. A zero can also be false where the real crystal has a lower symmetry."}, "notes": ["The run keeps the crystal's symmetry, so it could miss a gap that needs orbitals or charges to order.", "An atomic sphere holds only a third to three quarters of a 4d or 5d ion's spin.", "The remaining notes are on the crystal's structure and ground state.", "The magnetic orders were compared without spin–orbit coupling, which is strong on Rh, and can change which is lowest."], "caution": "The crystal's structure or ground state is in some doubt; see the notes after the results.", "structure": {"origin_choice": 2, "cell": {"a": 4.483, "c": 11.189}, "sites": [["Sr", "2c", 0.25, 0.25, 0.2449], ["Rh", "2a", 0.75, 0.25, 0], ["Pd", "2c", 0.25, 0.25, 0.6386], ["Sn", "2b", 0.75, 0.25, 0.5], ["Sb", "2c", 0.25, 0.25, 0.8767]], "relaxed_in": "r²SCAN", "starting_structure": "a calculated one from the Open Quantum Materials Database"}, "values": {"band_gap_eV": 0.0, "sizes_of_the_largest_moments_within_atomic_spheres_μB": {"Rh": 0.43}}, "ground_state": {"method": "r²SCAN", "program": "dft", "energy_above_hull_meV_per_atom": 8, "band_gap_eV": 0.0, "band_gap_with_spin_orbit_eV": 0.0, "magnetic_order": "antiferromagnetic", "kind_of_order_is_decided_in_this_method": false}, "notes_on_the_results": {"notes": ["The remaining notes are on the crystal's structure and ground state.", "The magnetic order is undecided, since the lowest states are too close to rank with confidence. DFT often gives a metal weak moments that the real one lacks, so this one's may not be real."]}, "run_times": {"this_property": ["HSE06 single point with band energies (20 atoms, 36 k-points, bands at 8 k-points, spin-polarised): 71 s on 32 vCPUs (AMD EPYC).", "HSE06 single point (20 atoms, 36 k-points, spin-polarised): 55 s on 16 vCPUs (AMD EPYC).", "Together these used 53 vCPU-minutes."]}}